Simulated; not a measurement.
{"formula": "UPuFeRu", "space_group": "F-43m", "property": "optical response and colour of a metal", "method": {"name": "r²SCAN", "program": "dft", "known_error": "In our tests on 21 metals, its reflectance near 633 nm missed the measured one by 4 percentage points in the median, but by 19 to 28 in copper, TiN and AuAl₂, and in an earlier test by 38 in VN."}, "notes": ["The spectrum is that of independent particles, without local fields or spin–orbit coupling. The free electrons' damping isn't calculated, but taken as 0.1 eV. The transitions between bands are smeared by 0.1 eV, and their lifetimes, which would smooth peaks and dips, are left out.", "A reflectance is a flat surface's at normal incidence, and the colour is that of its mirror reflection in daylight. They and ε are means over polarisations. The film is free-standing and has that mean ε, and the sunlight is AM1.5G. The sphere is far smaller than the wavelength, and a value for a range is a mean over photon energy.", "The lowest plasmon is taken as the first energy at which ε₁ rises through zero with an ε₂ under 2, or under 5 if that zero is sharp. The strongest peak of energy loss can lie far higher. Over 8 eV ε₁ often grazes zero, so the plasmon can be many eV wide, and another zero could have counted. Its energy hasn't been tested against measurement.", "The remaining notes are on the crystal's structure and ground state.", "r²SCAN puts the magnetic metals Cr, Fe and Co too low in energy beside many of their compounds, so one that has been made can seem unstable, most of all where that element is among its competing phases.", "A partly filled 5f shell has several states in r²SCAN, and a calculation can end in one that is up to 0.1 eV per atom above the lowest, with another gap and another ranking of the magnetic orders. In our tests, r²SCAN's volumes for metals with moments on uranium, plutonium or americium ran from 6% too small to 15% too large.", "The ground state's moments on uranium and plutonium are the spins alone, without the orbital moments that spin–orbit coupling brings. The real moments on uranium and plutonium, and their order, may be quite different, and in many such metals they vanish.", "r²SCAN can give a metal moments that are too large, or that the real one lacks, and can choose the wrong order."], "caution": "The crystal's structure or ground state is in some doubt; see the notes after the results.", "values": {"unscreened_plasma_energy_of_free_electrons_eV": 3.17, "lowest_plasmon_eV": 14.57, "interband_onset_eV": null, "reflectance_percent": {"450 nm": 64, "550 nm": 68, "633 nm": 67, "650 nm": 67}, "permittivity_at_633_nm": {"ε1": 2.1, "ε2": 51}, "interband_ε2": {"0.5 eV": 55, "0.75 eV": 44, "1 eV": 51, "1.25 eV": 60, "1.5 eV": 57, "2 eV": 50, "3 eV": 23, "5 eV": 14}, "colour_CIELAB": {"L*": 86, "a*": -1, "b*": 3, "C*": 3}, "sunlight_absorbed_by_an_opaque_piece_percent": 34, "daylight_through_a_10_nm_film_percent": 8, "absorption_of_a_small_sphere_in_water_um2_per_um3": {"400 to 700 nm": 8.0, "700 to 1350 nm": 2.1}, "mean_interband_ε2_from_800_to_2500_nm": 53}, "structure": {"cell": {"a": 6.444}, "sites": [["U", "4a", 0, 0, 0], ["Pu", "4c", 0.25, 0.25, 0.25], ["Fe", "4b", 0.5, 0.5, 0.5], ["Ru", "4d", 0.75, 0.75, 0.75]], "relaxed_in": "r²SCAN", "starting_structure": "a calculated one from the Alexandria database"}, "ground_state": {"method": "r²SCAN", "program": "dft", "energy_above_hull_meV_per_atom": 49, "magnetic_order": "ferrimagnetic"}, "notes_on_the_results": {"notes": ["The mean ε₁ first rises through zero at 0.42 eV, but with an ε₂ of 76 that is too damped to count as a plasmon. The lowest zero that is sharp, or has little loss, is the plasmon at 14.57 eV.", "Up to 8 eV, the mean ε₂ of the transitions between bands has a local peak of 59 at 1.3 eV. It is already over 1 at 0.3 eV, the lowest energy that is looked at, so no onset is given. A clear window, in which it stays under 1 just above the plasmon, is looked for only where the plasmon lies under 5 eV.", "The absorption of a small sphere of it in water has no strong, clear peak between 0.5 and 5 eV, but rises to 39 μm² per μm³ by 5 eV. The sphere's plasmon needs ε₁ near −3.5 and a small ε₂.", "These are the figures of the magnetic order that is given, and can change much with that order. The plasma energy and colour can be far off if the moments are false. Correlation, which makes the electrons of a narrow f band heavier, is left out, so the real plasma energies are probably lower. r²SCAN misplaces the f levels of uranium and Pu, so the transitions from or to them are unreliable.", "The remaining notes are on the crystal's structure and ground state.", "DFT can miss strong correlation in the 5f bands of uranium and plutonium, so the real states at the Fermi level may be quite different.", "Spin–orbit coupling takes the ground state's density of states at the Fermi level from 0.88 to 1.06 per eV per atom. So large a change may come from a sharp peak, and is then unreliable."]}, "run_times": {"this_property": ["r²SCAN single point with independent-particle optics (4 atoms, 15×15×15 k-mesh, 55 empty bands, k·p interpolation between the k-points, spin-polarised): 8.2 min on 4 vCPUs (Intel Xeon)."]}}